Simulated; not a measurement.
{"formula": "GeS", "space_group": "P2_1/m", "property": "point defect", "of": {"defect": "N on S's site"}, "method": {"name": "HSE06 supercell at one k-point, with the atoms held where r²SCAN+rVV10 left them after a search in PBEsol, and corrected for its size", "program": "VASP 6.6.1, with our DFT code for the band gap and the permittivities, and pydefect 0.10.1 for the correction"}, "notes": ["Charges from +1 to −1 were calculated, in a supercell of 48 atoms whose images lie 10.6 Å apart. There, at one mean-value k-point, away from Γ, VASP relaxed ten defect structures with PBEsol, and then, with r²SCAN+rVV10, the best at each charge that the defect held. A relaxation stops, often at its first step in the second functional, once it is predicted to gain under 4 meV more in the first or 8 meV in the second, and that gain is counted. One that runs out of steps may have up to 50 meV left. The size correction (after Kumagai and Oba) uses a static permittivity of 10 to 40 by axis.", "Only the nearest neighbours are listed, so longer bonds may be left out.", "A shallow level's depth isn't the hybrid's own, since the model takes its mass and permittivity from the study in r²SCAN."], "caution": "Some of these results are doubtful; see the notes after them.", "values": {"host_band_gap_eV": 0.47, "stable_charges": [0, -1], "transition_levels": [{"charges": "0/-1", "above_valence_band_eV": 0.0, "below_conduction_band_eV": 0.47, "kind": "shallow acceptor"}]}, "structure": {"cell": {"a": 4.495, "b": 3.636, "c": 5.639, "beta": 110.66}, "sites": [["Ge", "2e", 0.2421, 0.25, 0.389], ["S", "2e", 0.1326, 0.25, 0.7771]], "relaxed_in": "r²SCAN+rVV10", "starting_structure": "a calculated one from the Alexandria database"}, "ground_state": {"method": "r²SCAN+rVV10", "program": "our DFT code", "energy_above_hull_meV_per_atom": 50, "magnetic_order": "none"}, "notes_on_the_results": {"notes": ["The perfect crystal gains by a distortion that a defect or a carrier set off in another calculation, so it is probably unstable at 0 K, and these numbers are for the undistorted form.", "VASP then ran HSE06 on two of the defect's structures and on the perfect cell, with the atoms held. Those are the states that were stable in r²SCAN or might become so, and the hybrid hasn't tested any other charge. The valence-band top is the perfect cell's highest level, moved by r²SCAN's step from its k-point to the true top, and the gap of 0.5 eV is HSE06's by our DFT code.", "As the Fermi level rises through the gap, the defect's charge goes from 0 to −1. (0/−1) is shallow: no deeper state of its hole was found, and a hydrogen-like model with a calculated band mass of 0.21 free-electron masses binds it by under 0.01 eV. No positive state was found to be stable in the gap.", "Counting from the valence-band top, the study from r²SCAN+rVV10's energies, in the same gap, has (0/−1) shallow, under 0.01 eV from the valence-band top by a hydrogen-like model.", "At a charge of −1, it has 4 Ge at 2.02 to 2.07 Å, where S had 3 Ge at 2.42 Å, and lies 0.6 Å off the site, and one Ge atom has moved 1.3 Å towards the defect's site.", "The remaining notes are on the crystal's structure and ground state.", "Another structure of this formula, a measured one (COD 2107064) in space group Pnma, whose strongest bonds, judged by their lengths, form layers, lies 30 meV per atom below the crystal.", "In r²SCAN+rVV10, a gap as narrow as this crystal's is often half the real one, or less."], "on_the_method": {"known_error": "Only two deep acceptors' levels were checked, which were 0.06 and 0.13 eV deeper than measured."}}, "run_times": {"this_property": ["Our DFT code, r²SCAN single point, 2 runs (4 atoms): 4 s (96 k-points) and 8 s (420 k-points) on 4 vCPUs (AMD EPYC).", "Our DFT code, r²SCAN single point with band energies, 4 runs (4 atoms, 270 k-points): from 5 s (bands at 20 k-points) to 10 s (bands at 390 k-points) on 4 vCPUs (AMD EPYC), summing to 29 s.", "Our DFT code, HSE06 single point with band energies, 3 runs (4 atoms, 180 k-points): from 54 s (bands at 5 k-points) to 69 s (bands at 10 k-points) on 16 vCPUs (AMD EPYC), summing to 3.0 min.", "Our DFT code, r²SCAN single point with band energies (4 atoms, 200 k-points, bands at 4 k-points): 6 s on 4 vCPUs (AMD EPYC).", "Our DFT code, r²SCAN DFPT Γ-point phonons, permittivity and Born charges with their ground state (4 atoms, 420 k-points, further k-points of its own for the field's response): 32 s on 16 vCPUs (AMD EPYC).", "pydefect, finite-size charge corrections, 9 runs: 2 to 3 s each on 4 vCPUs, summing to 19 s.", "Its runs, timed or not, include those on the perfect crystal, and the semilocal search for the defect's structures."]}}